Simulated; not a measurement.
{"formula": "C6H10Cu4I4N8S2", "space_group": "P-1", "property": "orbital make-up of the electronic states", "method": {"name": "r²SCAN+rVV10, with Löwdin's projections of the states", "program": "our DFT code", "known_error": "In our tests on 61 crystals, our DFT code and VASP agreed within 0.05 eV on a centre and 1 point on a share nine times in ten, but another choice of orbitals often changes a share by 10 to 60% of itself, and typically moves a centre by 0.1 eV, or by 0.3 for an early metal's d and 0.7 for a metal's p."}, "notes": ["Our DFT code projects the states on free atoms' orbitals, made orthogonal by Löwdin's method, and our own script averages over energy, so counts and shares are approximate.", "A shell's centre is the mean energy of the middle 80% of its filled states, over all its element's atoms, and its marks are the means around their 10% and 90% points. Its count includes its share of the bonds, so a formally empty shell has one too.", "Energies are from the valence-band top, and states are counted down to −12 eV. A shell may have gaps between its marks, so its centre is a mean and needn't be a level. Weight in a distant band can pull a mark far out, and the centre too.", "The shares of the highest filled and the lowest empty state are means over any states that are degenerate with them. Those within 0.3 eV can differ, since a flatter band nearby can outweigh that state.", "The rest of the states lies in shells that aren't named, such as most elements' outer s, or in no orbital, as between the atoms. Most metals' empty p shells aren't projected on, so their neighbours' counts and shares take in part of that weight.", "These states are calculated without spin–orbit coupling, which would split I 5p.", "The remaining notes are on the crystal's structure and ground state.", "r²SCAN binds monovalent Cu in halides too weakly against divalent Cu and the metal, by 0.3 to 0.5 eV for each Cu atom in our tests against measurement. So it makes the real CuCl, CuBr and CuI unstable, and halides with less Cu too stable.", "r²SCAN+rVV10 puts Cu's and Ag's filled d levels too high, so such a compound's gap is typically 0.6 to 1.1 eV too narrow, and can close."], "caution": "Some of these results are doubtful; see the notes after them.", "values": {"filled_shells": {"Cu 3d": {"electrons_per_atom": 9.8, "centre_eV": -1.46, "lower_mark_eV": -3.2, "upper_mark_eV": -0.5}, "C 2p": {"electrons_per_atom": 2.6, "centre_eV": -6.95, "lower_mark_eV": -9.7, "upper_mark_eV": -4.3}, "N 2p": {"electrons_per_atom": 2.7, "centre_eV": -6.31, "lower_mark_eV": -9.8, "upper_mark_eV": -3.5}, "H 1s": {"electrons_per_atom": 0.6, "centre_eV": -6.94, "lower_mark_eV": -10.1, "upper_mark_eV": -4.5}, "S 3p": {"electrons_per_atom": 3.8, "centre_eV": -4.33, "lower_mark_eV": -8.0, "upper_mark_eV": -2.0}, "I 5p": {"electrons_per_atom": 5.5, "centre_eV": -2.81, "lower_mark_eV": -4.5, "upper_mark_eV": -0.6}}, "shares_within_0.3_eV_of_the_valence_band_top_percent": {"Cu 3d": 60, "I 5p": 33, "N 2p": 3, "S 3p": 1, "the rest": 3}, "shares_within_0.3_eV_of_the_conduction_band_bottom_percent": {"N 2p": 84, "C 2p": 4, "Cu 3d": 2, "H 1s": 2, "I 5p": 1, "S 3p": 1, "the rest": 6}, "shares_of_the_highest_filled_state_percent": {"Cu 3d": 59, "I 5p": 35, "N 2p": 2, "C 2p": 1, "the rest": 3}, "shares_of_the_lowest_empty_state_percent": {"N 2p": 87, "Cu 3d": 2, "C 2p": 2, "H 1s": 2, "the rest": 6}}, "structure": {"cell": {"a": 7.854, "b": 8.137, "c": 9.02, "alpha": 111.48, "beta": 98.59, "gamma": 107.79}, "sites": [["Cu", "2i", 0.0302, 0.3476, 0.4561], ["Cu", "2i", 0.3758, 0.5871, 0.526], ["C", "2i", 0.0419, 0.9909, 0.076], ["C", "2i", 0.2677, 0.0414, 0.8169], ["C", "2i", 0.4184, 0.6919, 0.0044], ["N", "2i", 0.2149, 0.8605, 0.7051], ["N", "2i", 0.3738, 0.8284, 0.7012], ["N", "2i", 0.456, 0.1147, 0.8769], ["N", "2i", 0.4803, 0.0189, 0.1975], ["H", "2i", 0.1125, 0.129, 0.1857], ["H", "2i", 0.1425, 0.9238, 0.0563], ["H", "2i", 0.2863, 0.6948, 0.9508], ["H", "2i", 0.3935, 0.5997, 0.0681], ["H", "2i", 0.4816, 0.6399, 0.9067], ["S", "2i", 0.1329, 0.1722, 0.8758], ["I", "2i", 0.1046, 0.5512, 0.2808], ["I", "2i", 0.3134, 0.2676, 0.5488]], "relaxed_in": "r²SCAN+rVV10", "starting_structure": "a measured one from the Crystallography Open Database"}, "ground_state": {"method": "r²SCAN+rVV10", "program": "our DFT code", "energy_above_hull_meV_per_atom": 287, "magnetic_order": "none"}, "notes_on_the_results": {"notes": ["What a shell has below the lowest energy that is counted, as in the 2s bands of N, O and F, is left out, so its count can be short. That limit may run through a band here, so the marks and centres of H 1s may depend on it."]}, "run_times": {"this_property": ["Our DFT code, r²SCAN+rVV10 single point with density of states (34 atoms, 48 k-points, 448-point k-mesh for the density of states): 2.5 min on 16 vCPUs (AMD EPYC)."]}}